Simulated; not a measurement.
{"formula": "Cu2ZnSnS4", "space_group": "P-42c", "property": "quasiparticle band gap", "method": {"name": "G₀W₀ from r²SCAN with the DFT code's correction for the incomplete basis, without phonons or spin–orbit coupling, but for the values that name the coupling", "program": "The DFT code, with the basis correction from", "known_error": "In our tests on 40 compounds of Cu, G₀W₀ from r²SCAN with the basis correction and the self-energy's diagonal alone missed 26 measured band gaps by 0.3 eV on average (by 14% in the median) and by 0.8 at worst, and was too wide in 6 and too narrow in 20. It lay from 0.19 eV below to 0.78 eV above the 14 measured optical gaps, which excitons can lower, and differed from them by 7% in the median. Spin–orbit coupling was included in those tests."}, "notes": ["For the gap with spin–orbit coupling, each band edge is moved as the coupling moves it in r²SCAN."], "structure": {"cell": {"a": 5.414, "c": 10.822}, "sites": [["Cu", "2b", 0.5, 0, 0.25], ["Cu", "2e", 0, 0, 0], ["Zn", "2f", 0.5, 0.5, 0], ["Sn", "2d", 0, 0.5, 0.25], ["S", "8n", 0.235, 0.2571, 0.6209]], "relaxed_in": "r²SCAN", "starting_structure": "a calculated one from the Open Quantum Materials Database"}, "values": {"band_gap_eV": 1.17, "gap_type": "direct", "valence_top_at": "Γ", "conduction_bottom_at": "Γ", "least_direct_gap_eV": 1.17, "numerical_error_eV": 0.26, "quasiparticle_weight_at_valence_top": 0.68, "quasiparticle_weight_at_conduction_bottom": 0.75, "gap_between_the_same_states_in_r²SCAN_eV": 0.45, "gap_between_the_same_states_with_bare_exchange_eV": 8.9, "band_gap_with_spin_orbit_eV": 1.16, "least_direct_gap_with_spin_orbit_eV": 1.16}, "ground_state": {"method": "r²SCAN", "program": "dft", "energy_above_hull_meV_per_atom": 3, "band_gap_eV": 0.45, "band_gap_with_spin_orbit_eV": 0.45, "magnetic_order": "none"}, "notes_on_the_results": {"notes": ["On 64 k-points, with the screening and the empty bands cut off at 100 eV, G₀W₀'s gap is an unconverged 0.74 eV between the final edge states. Extrapolating the mesh, from 32 and 64 points, changes that by +0.06 eV. The DFT code's own correction for the incomplete basis, taken from two further runs on that finer mesh, one without it and one with it and with the program's own choice of bands and screening cutoff, changes it by +0.37 eV. The numerical error is about ±0.26 eV, mostly from the basis. The basis's share of that error isn't measured for this crystal, but is taken as 40% of the correction, and at least 0.25 eV.", "The compact d levels of Cu and Zn converge very slowly with the basis in GW, so where they form a band edge, the gap rests on the DFT code's correction for that basis, and may be off by a few tenths of an eV. Its accuracy isn't established for Zn, where the error may be larger.", "Spin–orbit coupling changes r²SCAN's gap by under 0.02 eV.", "As is usual, this G₀W₀ takes only the self-energy's diagonal, and linearises the quasiparticle equation. The weights Z are from the runs without the basis correction.", "The DFT code gives the quasiparticle levels and their correction for the basis, and our own scripts extrapolate them in k-points and interpolate them onto a denser mesh of k-points."]}, "run_times": {"this_property": ["G₀W₀@r²SCAN quasiparticle energies with their ground state (16 atoms, 18 k-points, 808 bands, 100 eV screening cutoff): 2.2 min on 4 vCPUs (Intel Xeon).", "G₀W₀@r²SCAN quasiparticle energies with their ground state (16 atoms, 32 k-points, 808 bands, 100 eV screening cutoff): 2.3 min on 16 vCPUs (Intel Xeon).", "G₀W₀@r²SCAN quasiparticle energies with their ground state (16 atoms, 64 k-points, 808 bands, 100 eV screening cutoff): 1.8 min on 60 vCPUs (Intel Xeon).", "r²SCAN single point with band energies, 2 runs (16 atoms, 64 k-points): 19 s (bands at 7 k-points) and 21 s (bands at 5 k-points) on 4 vCPUs (Intel Xeon).", "G₀W₀@r²SCAN quasiparticle energies without the basis correction, with their ground state (16 atoms, 64 k-points, 808 bands, 100 eV screening cutoff): 5.2 min on 4 vCPUs (Intel Xeon).", "G₀W₀@r²SCAN quasiparticle energies with the basis correction, with their ground state (16 atoms, 64 k-points, 496 bands, 100 eV screening cutoff): 5.1 min on 4 vCPUs (Intel Xeon).", "r²SCAN+SOC single point with band energies (16 atoms, 75 k-points, with a search for the band edges over many further k-points): 39 s on 16 vCPUs (Intel Xeon).", "Together these used 3.5 vCPU-hours."]}}